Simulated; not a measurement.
{"formula": "Ta2NiAu", "space_group": "P4mm", "property": "relaxed structure and formation energy", "method": {"name": "r²SCAN", "program": "our DFT code", "known_error": "On alloys and other crystals with few anions or none in our tests, it missed measured formation enthalpies by 0.05 eV per atom and volumes by 1.5% on average. Its competing phases and elements may have used any of our builds. Put on one zero, their energies agreed within 0.13 meV per atom in nine of ten, but about one magnetic run in fifty ended in another state."}, "notes": ["A learned potential took the relaxation's first steps, and DFT finished it. No distortion of lower symmetry was looked for, except any that an order of spins or orbitals brings, so the crystal may be unstable against one.", "The values with spin–orbit coupling rest on a further run, with no atom moved. All the others leave it out. In our tests on six compounds, our DFT code and VASP differed by 0.01 eV per atom on average in the coupling's effect on the formation energy.", "The hull is built from a list of measured and predicted phases of these elements, in the same method. Most of those were relaxed by a learned potential and then loosely by DFT, which in a few left the potential's cell as it was.", "In our tests the cohesive energies of 22 transition metals missed by 0.4 eV per atom on average, and a compound carries its elements' errors in proportion.", "The states at the Fermi level are averaged over about 0.1 eV.", "A label such as Ta1 counts that element's sites, in the structure's order.", "The formation energy is relative to bcc Ta, ferromagnetic fcc Ni and fcc Au.", "Our list of phases has no other structure of this formula, so none was compared."], "caution": "Some of these results are doubtful; see the notes after them.", "structure": {"cell": {"a": 3.243, "c": 6.047}, "sites": [["Ta", "1a", 0, 0, 0], ["Ta", "1b", 0.5, 0.5, 0.2928], ["Ni", "1a", 0, 0, 0.4986], ["Au", "1b", 0.5, 0.5, 0.7438]], "relaxed_in": "r²SCAN", "before_relaxation": {"source": "a calculated one from the Alexandria database", "space_group": "P4mm", "cell": {"a": 3.277, "c": 6.075}, "sites": [["Ta", "1a", 0, 0, 0], ["Ta", "1b", 0.5, 0.5, 0.288], ["Ni", "1a", 0, 0, 0.494], ["Au", "1b", 0.5, 0.5, 0.7417]]}}, "values": {"formation_energy_eV_per_atom": -0.158, "energy_above_hull_meV_per_atom": 70, "cohesive_energy_eV_per_atom": 6.16, "band_gap_eV": 0.0, "states_at_fermi_level_per_eV_per_atom": 0.62, "unenhanced_sommerfeld_coefficient_mJ_per_K2_per_mol_of_atoms": 1.45, "density_g_per_cm3": 16.12, "volume_Å3_per_atom": 15.9, "magnetic_order": "none", "formation_energy_with_spin_orbit_eV_per_atom": -0.186, "band_gap_with_spin_orbit_eV": 0.0, "states_at_fermi_level_with_spin_orbit_per_eV_per_atom": 0.63, "dimensions_of_bonding": 3, "is_polar": true, "nearest_neighbours_Å": {"Ta–Ni": 2.61, "Ta–Au": 2.73}, "neighbours": {"Ta1": "4 Au at 2.77 Å, 8 Ta (4 at 2.90 and 4 at 3.24 Å) and 2 Ni at 3.01 and 3.03 Å", "Ta2": "4 Ni at 2.61 Å, 2 Au at 2.73 and 3.32 Å and 8 Ta (4 at 2.90 and 4 at 3.24 Å)", "Ni": "6 Ta (4 at 2.61, 1 at 3.01 and 1 at 3.03 Å) and 4 Au at 2.73 Å", "Au": "6 Ta (1 at 2.73, 4 at 2.77 and 1 at 3.32 Å), 4 Ni at 2.73 Å and 4 Au at 3.24 Å"}, "shortest_distances_of_other_pairs_Å": {"Ni–Ni": 3.24}, "lowest_mixture_of_other_formulas": [{"formula": "Ta3Au2", "space_group": "I4/mmm", "share_of_atoms": 0.625, "formation_energy_eV_per_atom": -0.172, "structure_is_by_analogy": true}, {"formula": "TaNi3", "space_group": "I4/mmm", "share_of_atoms": 0.3, "formation_energy_eV_per_atom": -0.341, "structure_is_from": "the Materials Project"}, {"formula": "Ta2Ni", "space_group": "I4/mcm", "share_of_atoms": 0.075, "formation_energy_eV_per_atom": -0.253, "structure_is_from": "the Materials Project"}], "energy_above_that_mixture_meV_per_atom": 70}, "notes_on_the_results": {"notes": ["In a separate calculation of its elastic constants at 0 K, a strain lowered the structure's energy, so it came out mechanically unstable. These values are for it undistorted.", "No lower state came from starting with parallel or opposed spins."]}, "run_times": {"relaxation_and_ground_state": ["The learned potential PET-OMat, first guess at the structure, which DFT may not use (4 atoms): 7 s on 4 vCPUs (AMD EPYC).", "Our DFT code, r²SCAN single point, 11 runs: from 6 s (4 atoms, 486 k-points, light settings) to 37 s (8 atoms, 256 k-points, spin-polarised, light settings) on 4 vCPUs (Intel Xeon), summing to 2.9 min.", "Our DFT code, r²SCAN relaxation (4 atoms, 576 k-points, 5 steps): 12 s on 4 vCPUs (Intel Xeon).", "Our DFT code, r²SCAN relaxation (4 atoms, 3,200 k-points, 5 steps): 10 s on 16 vCPUs (Intel Xeon).", "Our DFT code, r²SCAN single point with band energies (4 atoms, 720 k-points, bands at 306 k-points): 15 s on 4 vCPUs (Intel Xeon).", "Our DFT code, r²SCAN single point with density of states (4 atoms, 2,250 k-points): 19 s on 4 vCPUs (Intel Xeon).", "Our DFT code, r²SCAN+SOC single point with density of states (4 atoms, 2,250 k-points): 18 s on 16 vCPUs (Intel Xeon).", "Together these used 23 vCPU-minutes."]}}